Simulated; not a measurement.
{"series": "The ions of MoCp(OMe)ₙ, in the gas", "what_changes": "the number of OMe ligands, n", "about": "These values are gathered from the members' own records, and the series may have further members that aren't given here. A pair of members is compared in the methods that have both. The methods disagree on it if two put it in opposite orders, each by more than any stated margin, and it's otherwise too close to tell if one is within that margin. Signs are counted likewise. A percentage is null where the mean size is within the margin. Agreement between methods doesn't show that they're right.", "quantities": [{"quantity": "the vertical ionisation energy, in eV", "methods_and_checks": ["Single points in PySCF, in a triple-zeta basis with diffuse functions (quadruple zeta for CCSD(T)), on ωB97X-D3(BJ) structures, with a shared spin–orbit shift and, unless the value is vertical, zero-point energy. A member may never have been made. The check that follows covers only the members that are marked as within it. On 24 measured vertical ionisation energies of transition metals' compounds (d⁰ and d¹⁰ halides and oxides, metallocenes and two carbonyls), ωB97M-V is off by a mean of 0.22 eV (2.3%), which passes the limit of 5% that was set beforehand, as do its trends."], "members": [{"member": "MoCp", "note": "It's within the check.", "ωB97M-V": 6.14, "PBE0-D3(BJ)": 6.13, "r²SCAN-D4": 6.2, "B2GP-PLYP-D3(BJ)": 6.09, "CCSD(T)": 6.18}, {"member": "MoCp(OMe)", "ωB97M-V": 6.19, "PBE0-D3(BJ)": 6.05, "r²SCAN-D4": 6.03, "B2GP-PLYP-D3(BJ)": 6.14, "CCSD(T)": 6.17}, {"member": "MoCp(OMe)2", "note": "In ωB97M-V, MoCp(OMe)2⁺ at the neutral's structure is a mixture of spins (⟨S²⟩ is 0.44, against 0.00 for a pure singlet), and no energy is corrected for that.", "ωB97M-V": 6.17, "PBE0-D3(BJ)": 6.04, "r²SCAN-D4": 5.91, "B2GP-PLYP-D3(BJ)": 5.98}], "agreement": {"margin": 0.05, "all methods": {"on_each_member's_sign": {"agree": 3, "disagree": 0}, "on_each_pair's_order": {"agree": 0, "disagree": 0, "too_close_to_tell": 3}}, "PBE0-D3(BJ) against ωB97M-V": {"on_each_member's_sign": {"agree": 3, "disagree": 0}, "on_each_pair's_order": {"agree": 0, "disagree": 0, "too_close_to_tell": 3}, "mean_difference": -0.0933, "mean_absolute_difference_as_percent_of_the_mean_size": 1.5, "mean_absolute_difference_in_changes_between_members_as_percent_of_their_mean_size": null}, "r²SCAN-D4 against ωB97M-V": {"on_each_member's_sign": {"agree": 3, "disagree": 0}, "on_each_pair's_order": {"agree": 0, "disagree": 0, "too_close_to_tell": 3}, "mean_difference": -0.12, "mean_absolute_difference_as_percent_of_the_mean_size": 2.6, "mean_absolute_difference_in_changes_between_members_as_percent_of_their_mean_size": null}, "B2GP-PLYP-D3(BJ) against ωB97M-V": {"on_each_member's_sign": {"agree": 3, "disagree": 0}, "on_each_pair's_order": {"agree": 0, "disagree": 0, "too_close_to_tell": 3}, "mean_difference": -0.0967, "mean_absolute_difference_as_percent_of_the_mean_size": 1.6, "mean_absolute_difference_in_changes_between_members_as_percent_of_their_mean_size": null}, "CCSD(T) against ωB97M-V": {"on_each_member's_sign": {"agree": 2, "disagree": 0}, "on_each_pair's_order": {"agree": 0, "disagree": 0, "too_close_to_tell": 1}, "mean_difference": 0.01, "mean_absolute_difference_as_percent_of_the_mean_size": 0.5, "mean_absolute_difference_in_changes_between_members_as_percent_of_their_mean_size": 120.0}}}, {"quantity": "the adiabatic ionisation energy, in eV", "methods_and_checks": ["Single points in PySCF, in a triple-zeta basis with diffuse functions (quadruple zeta for CCSD(T)), on ωB97X-D3(BJ) structures, with a shared spin–orbit shift and, unless the value is vertical, zero-point energy. A member may never have been made. Each ion has the lowest form that any start reached. Other isomers weren't searched for, and may lie lower. The check that follows covers only the members that are marked as within it. On 23 measured adiabatic ionisation energies of transition metals' compounds (small oxides, carbonyls, Cp compounds and three monofluorides), ωB97M-V is off by a mean of 0.22 eV (2.9%), which passes the limit of 5% that was set beforehand, as do its trends."], "members": [{"member": "MoCp", "note": "It's within the check.", "ωB97M-V": 5.75, "PBE0-D3(BJ)": 5.79, "r²SCAN-D4": 5.93, "B2GP-PLYP-D3(BJ)": 5.63, "CCSD(T)": 5.77}, {"member": "MoCp(OMe)", "ωB97M-V": 6.01, "PBE0-D3(BJ)": 5.88, "r²SCAN-D4": 5.85, "B2GP-PLYP-D3(BJ)": 5.94, "CCSD(T)": 5.97}, {"member": "MoCp(OMe)2", "ωB97M-V": 5.75, "PBE0-D3(BJ)": 5.73, "r²SCAN-D4": 5.7, "B2GP-PLYP-D3(BJ)": 5.5}], "agreement": {"margin": 0.05, "all methods": {"on_each_member's_sign": {"agree": 3, "disagree": 0}, "on_each_pair's_order": {"agree": 1, "disagree": 1, "too_close_to_tell": 1}}, "PBE0-D3(BJ) against ωB97M-V": {"on_each_member's_sign": {"agree": 3, "disagree": 0}, "on_each_pair's_order": {"agree": 2, "disagree": 0, "too_close_to_tell": 1}, "mean_difference": -0.0367, "mean_absolute_difference_as_percent_of_the_mean_size": 1.1, "mean_absolute_difference_in_changes_between_members_as_percent_of_their_mean_size": 65.4}, "r²SCAN-D4 against ωB97M-V": {"on_each_member's_sign": {"agree": 3, "disagree": 0}, "on_each_pair's_order": {"agree": 1, "disagree": 1, "too_close_to_tell": 1}, "mean_difference": -0.01, "mean_absolute_difference_as_percent_of_the_mean_size": 2.2, "mean_absolute_difference_in_changes_between_members_as_percent_of_their_mean_size": 130.8}, "B2GP-PLYP-D3(BJ) against ωB97M-V": {"on_each_member's_sign": {"agree": 3, "disagree": 0}, "on_each_pair's_order": {"agree": 2, "disagree": 0, "too_close_to_tell": 1}, "mean_difference": -0.147, "mean_absolute_difference_as_percent_of_the_mean_size": 2.5, "mean_absolute_difference_in_changes_between_members_as_percent_of_their_mean_size": 69.2}, "CCSD(T) against ωB97M-V": {"on_each_member's_sign": {"agree": 2, "disagree": 0}, "on_each_pair's_order": {"agree": 1, "disagree": 0}, "mean_difference": -0.01, "mean_absolute_difference_as_percent_of_the_mean_size": 0.5, "mean_absolute_difference_in_changes_between_members_as_percent_of_their_mean_size": 23.1}}}, {"quantity": "the adiabatic electron affinity, in eV", "methods_and_checks": ["Single points in PySCF, in a triple-zeta basis with diffuse functions (quadruple zeta for CCSD(T)), on ωB97X-D3(BJ) structures, with a shared spin–orbit shift and, unless the value is vertical, zero-point energy. A member may never have been made. Each ion has the lowest form that any start reached. Other isomers weren't searched for, and may lie lower. The check that follows covers only the members that are marked as within it. On 36 measured adiabatic electron affinities of transition metals' compounds (mostly oxides and carbonyls, with only two halides), ωB97M-V is off by a mean of 0.20 eV (9.8%), which passes the limit of 12% that was set beforehand, as do its trends."], "members": [{"member": "MoCp", "note": "It's within the check.", "ωB97M-V": 0.94, "PBE0-D3(BJ)": 0.97, "r²SCAN-D4": 1.06, "B2GP-PLYP-D3(BJ)": 0.95, "CCSD(T)": 1.12}, {"member": "MoCp(OMe)", "note": "In the reference determinant of B2GP-PLYP-D3(BJ), MoCp(OMe)⁻ is a mixture of spins (⟨S²⟩ is 1.50, against 0.75 for a pure doublet), which makes B2GP-PLYP-D3(BJ) less sure. In B2GP-PLYP-D3(BJ), MoCp(OMe)⁻ slid away from the electronic state that it started in.", "ωB97M-V": 0.41, "PBE0-D3(BJ)": 0.3, "r²SCAN-D4": 0.36, "B2GP-PLYP-D3(BJ)": 0.08, "CCSD(T)": 0.57}, {"member": "MoCp(OMe)2", "ωB97M-V": 0.74, "PBE0-D3(BJ)": 0.74, "r²SCAN-D4": 0.75, "B2GP-PLYP-D3(BJ)": 0.74}], "agreement": {"margin": 0.05, "all methods": {"on_each_member's_sign": {"agree": 3, "disagree": 0}, "on_each_pair's_order": {"agree": 3, "disagree": 0}}, "PBE0-D3(BJ) against ωB97M-V": {"on_each_member's_sign": {"agree": 3, "disagree": 0}, "on_each_pair's_order": {"agree": 3, "disagree": 0}, "mean_difference": -0.0267, "mean_absolute_difference_as_percent_of_the_mean_size": 6.7, "mean_absolute_difference_in_changes_between_members_as_percent_of_their_mean_size": 26.4}, "r²SCAN-D4 against ωB97M-V": {"on_each_member's_sign": {"agree": 3, "disagree": 0}, "on_each_pair's_order": {"agree": 3, "disagree": 0}, "mean_difference": 0.0267, "mean_absolute_difference_as_percent_of_the_mean_size": 8.6, "mean_absolute_difference_in_changes_between_members_as_percent_of_their_mean_size": 32.1}, "B2GP-PLYP-D3(BJ) against ωB97M-V": {"on_each_member's_sign": {"agree": 3, "disagree": 0}, "on_each_pair's_order": {"agree": 3, "disagree": 0}, "mean_difference": -0.107, "mean_absolute_difference_as_percent_of_the_mean_size": 16.3, "mean_absolute_difference_in_changes_between_members_as_percent_of_their_mean_size": 64.2}, "CCSD(T) against ωB97M-V": {"on_each_member's_sign": {"agree": 2, "disagree": 0}, "on_each_pair's_order": {"agree": 1, "disagree": 0}, "mean_difference": 0.17, "mean_absolute_difference_as_percent_of_the_mean_size": 25.2, "mean_absolute_difference_in_changes_between_members_as_percent_of_their_mean_size": 3.8}}}, {"quantity": "the peak of the total cross section for ionisation by electrons, in Å²", "methods_and_checks": ["The binary-encounter-Bethe (BEB) model, on PySCF's Hartree–Fock orbitals with its threshold moved to DFT's ionisation energy, or on G₀W₀'s levels from ωB97X-D3(BJ). Both have core potentials beyond Ne. On 1 measured peak cross section of a transition metal's compound, BEB on Hartree–Fock's levels is off by 0.30 Å² (2.0%), but that is too few to judge."], "members": [{"member": "MoCp", "BEB on Hartree–Fock's levels": 16.8, "BEB on G₀W₀'s levels": 20.1}, {"member": "MoCp(OMe)", "BEB on Hartree–Fock's levels": 20.8, "BEB on G₀W₀'s levels": 24.6}, {"member": "MoCp(OMe)2", "BEB on Hartree–Fock's levels": 24.2, "BEB on G₀W₀'s levels": 29.0}], "agreement": {"BEB on G₀W₀'s levels against BEB on Hartree–Fock's levels": {"on_each_member's_sign": {"agree": 3, "disagree": 0}, "on_each_pair's_order": {"agree": 3, "disagree": 0}, "mean_difference": 3.97, "mean_absolute_difference_as_percent_of_the_mean_size": 19.3, "mean_absolute_difference_in_changes_between_members_as_percent_of_their_mean_size": 20.3}}}, {"quantity": "the mean static electronic polarisability, in Å³", "methods_and_checks": ["ωB97M-V without its VV10 term, in PySCF, with all electrons in x2c-TZVPPall and diffuse functions. The polarisability is the electronic part alone, from the dipole in small static fields. The check that follows covers only the members that are marked as within it. On 16 measured polarisabilities (of hydrides, halides, three metallocenes and OsO4), ωB97M-V is off by a mean of 0.31 Å³ (3.6%), which passes the limit of 6% that was set beforehand, as do its trends."], "members": [{"member": "MoCp", "note": "It has no value, since the dipole didn't change linearly with the field."}, {"member": "MoCp(OMe)", "ωB97M-V": 16.6}, {"member": "MoCp(OMe)2", "ωB97M-V": 19.2}]}]}